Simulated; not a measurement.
{"formula": "Ni3Sn4", "space_group": "R-3m", "property": "Mössbauer parameters", "of": {"nucleus": "119Sn"}, "method": {"name": "r²SCAN", "program": "dft", "known_error": "In our tests its isomer shifts missed 27 measured ones by 0.12 mm/s on average, and its splittings were typically a quarter off, and too large for tin(II)."}, "notes": ["The parameters are for atoms at rest. Velocities are for the γ ray of 23.87 keV. The splitting has the sign of eQVzz, for the excited level's tabulated quadrupole moment Q of −132 mb (Stone, IAEA, INDC(NDS)-0833, 2021). A site's number counts its element's sites in the structure's order.", "The isomer shift is against CaSnO₃ or SnO₂, from the density at the nucleus by a straight line that is fitted to the measured shifts of 27 sites. How well it ranks similar crystals hasn't been tested.", "Spin–orbit coupling is left out, which can move the gradients at and beside Sn. In our tests it moved some heavy elements' by next to nothing, and Bi's in Bi₂Se₃ by over half.", "The remaining notes are on the crystal's structure and ground state.", "r²SCAN puts grey tin, the reference for Sn, about 0.1 eV per atom too far below white tin, the metal (against the real difference in Mehl et al., arXiv:2010.07168). So a metal's formation energy can be about 0.1 eV too high for each Sn atom, as our fit to measured intermetallics also finds, with a wide scatter. That changes its energy above the hull only where elemental Sn is a competing phase."], "caution": "The crystal's structure or ground state is in some doubt; see the notes after the results.", "structure": {"cell": {"a": 4.1, "c": 26.272}, "sites": [["Ni", "3a", 0, 0, 0], ["Ni", "6c", 0, 0, 0.0951], ["Sn", "6c", 0, 0, 0.2014], ["Sn", "6c", 0, 0, 0.3789]], "relaxed_in": "r²SCAN", "starting_structure": "a calculated one from the Alexandria database"}, "values": {"sites": {"Sn1": {"isomer_shift_mm_per_s": 1.92, "quadrupole_splitting_mm_per_s": -0.46, "Vzz_1e21_V_per_m2": 5.53, "asymmetry": 0, "Vzz_axis": "along c (towards a neighbouring Ni)"}, "Sn2": {"isomer_shift_mm_per_s": 1.87, "quadrupole_splitting_mm_per_s": -1.02, "Vzz_1e21_V_per_m2": 12.3, "asymmetry": 0, "Vzz_axis": "along c"}}, "mean_isomer_shift_mm_per_s": 1.9}, "ground_state": {"method": "r²SCAN", "program": "dft", "energy_above_hull_meV_per_atom": 12, "magnetic_order": "none"}, "notes_on_the_results": {"notes": ["By Löwdin's projections, Sn1's valence shell holds 1.45 s and 2.68 p electrons, of which the p orbital along the axis of Vzz holds 0.87 electrons, and the two across it 0.90 each on average; Sn2's valence shell holds 1.52 s and 2.74 p electrons, of which the p orbital along the axis of Vzz holds 0.82 electrons, and the two across it 0.96 each on average. These counts move charge from anions to cations, so they compare only between sites with like neighbours, and to about 0.03 electron. In our tests an imbalance of under 0.2 electron followed the gradient poorly. In a few test crystals an s electron was worth about +3.6 mm/s of shift, and a p electron −0.4.", "The remaining notes are on the crystal's structure and ground state.", "Another structure of this formula, a measured one (COD 2106093) in space group C2/m, lies 5 meV per atom below the crystal."]}, "run_times": {"this_property": ["r²SCAN single point with electric field gradients (7 atoms, 3,200 k-points): 13 s on 16 vCPUs (AMD EPYC).", "r²SCAN single point with electric field gradients (7 atoms, 1,728 k-points): 22 s on 4 vCPUs (AMD EPYC).", "r²SCAN single point (7 atoms, 722 k-points): 20 s on 4 vCPUs (AMD EPYC).", "Together these used 6.3 vCPU-minutes."]}}